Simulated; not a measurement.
{"formula": "SrHfSi2O7", "space_group": "P2_1/c", "property": "elastic stiffness", "method": {"name": "r²SCAN, from the stresses under strains of about 1% with the atoms relaxed, at 0 K", "program": "dft", "known_error": "In our tests of r²SCAN on semiconductors and insulators without moments, the bulk modulus was typically 6% from the measured one (167 crystals), and the shear modulus 4%, mostly too high (57)."}, "notes": ["The constants are the independent ones, in Voigt's notation, with x along a and y in the plane of a and b.", "The first three moduli are a polycrystal's, as Hill's means of Reuss's and Voigt's bounds, and they give the sound speeds and the Debye temperature. The hydrostatic bulk modulus is a single crystal's, in the limit of zero pressure. The minimum conductivity is Cahill's estimate of what vibrations alone would carry in the same solid fully disordered, at high temperature, and isn't the crystal's.", "An elastically stable crystal can still have unstable vibrations.", "The values leave out spin–orbit coupling.", "The remaining notes are on the crystal's structure and ground state.", "The gap in r²SCAN is typically 20 to 30% too narrow, by our tests."], "values": {"bulk_modulus_GPa": 111, "shear_modulus_GPa": 57.5, "young_modulus_GPa": 147, "poisson_ratio": 0.28, "elastically_stable": true, "elastic_constants_GPa": {"C11": 214, "C12": 67.6, "C13": 73.4, "C22": 145, "C23": 90.0, "C33": 190, "C44": 98.6, "C55": 43.8, "C66": 58.4, "C15": -10.5, "C25": -5.1, "C35": 2.7, "C46": -12.2}, "density_g_per_cm3": 4.95, "hydrostatic_bulk_modulus_GPa": 109, "bulk_modulus_bounds_GPa": [109, 112], "shear_modulus_bounds_GPa": [53.6, 61.4], "universal_anisotropy_index": 0.75, "bulk_over_shear_modulus": 1.93, "young_moduli_along_x_y_z_GPa": [173, 96.2, 128], "linear_compressibilities_along_x_y_z_per_TPa": [2.59, 4.38, 2.17], "longitudinal_sound_speed_km_per_s": 6.16, "transverse_sound_speed_km_per_s": 3.41, "mean_sound_speed_km_per_s": 3.8, "debye_temperature_K": 478, "minimum_lattice_thermal_conductivity_W_per_m_K": 1.3}, "structure": {"cell": {"a": 7.765, "b": 8.045, "c": 10.056, "beta": 111.84}, "sites": [["Sr", "4e", 0.2166, 0.0198, 0.2042], ["Hf", "4e", 0.2429, 0.011, 0.7546], ["Si", "4e", 0.1762, 0.712, 0.9598], ["Si", "4e", 0.4349, 0.2476, 0.5426], ["O", "4e", 0.0252, 0.5908, 0.8487], ["O", "4e", 0.134, 0.595, 0.4059], ["O", "4e", 0.1954, 0.7038, 0.1252], ["O", "4e", 0.3093, 0.2283, 0.8755], ["O", "4e", 0.3254, 0.1363, 0.6177], ["O", "4e", 0.3693, 0.6525, 0.939], ["O", "4e", 0.4912, 0.0788, 0.1309]], "relaxed_in": "r²SCAN", "starting_structure": "a calculated one from the Open Quantum Materials Database"}, "ground_state": {"method": "r²SCAN", "program": "dft", "energy_above_hull_meV_per_atom": 0, "magnetic_order": "none"}, "run_times": {"this_property": ["r²SCAN relaxation in a fixed cell for the elastic constants, 9 runs (44 atoms, 30 k-points): from 35 s (2 steps) to 1.7 min (6 steps) on 16 vCPUs (Intel Xeon), summing to 11 min."]}}